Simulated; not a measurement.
{"defect": "interstitial In", "place": "6.0 Å into the amorphous HfO₂ from interface 1, amorphous InGa₃Zn₂O₈ under amorphous HfO₂", "stack": "amorphous HfO₂ on amorphous InGa₃Zn₂O₈", "series": ["interstitial In in a stack of amorphous HfO₂ on amorphous InGa₃Zn₂O₈, by its depth at interface 1, amorphous InGa₃Zn₂O₈ under amorphous HfO₂"], "model": "The clean cell has 260 atoms and is 11.0 × 11.0 Å in the plane. It repeats 14 Å of amorphous InGa₃Zn₂O₈ and 12 Å of amorphous HfO₂, with no vacuum. The periodic stack has 14 Å of amorphous InGa₃Zn₂O₈ and 12 Å of amorphous HfO₂, with two abrupt interfaces and no hydrogen. Both glasses were melted and quenched together, with walls to keep their cations from mixing, on the learned potential NEP89, and then annealed on the learned potential PET-MAD, while a restraint kept the layers from polarising along the normal. This one was chosen from 8 that r²SCAN relaxed, by their energies, gaps, built-in fields and odd coordinations. It was quenched as InGaZnO₄, and Ga then replaced half of the In, evenly in depth and on the sites with fewer neighbours. r²SCAN aged it by keeping whichever of 601 local disturbances lowered it, and relaxed its atoms and its period at a fixed area. The glass rearranged on that replacement, with atoms moving by up to 2.3 Å, so a site may have other neighbours than in the InGaZnO₄ stack. It is one model of many possible local structures.", "method": "Plane-wave PAW DFT in our DFT code, with waves that fade out about a cutoff of 510 eV and end at 561, the one k-point (¼, ¼, ¼) and 0.01 eV of Gaussian smearing. The meta-GGA r²SCAN and the screened hybrid HSE06 each relaxed all the atoms, at a fixed lattice. The learned potential PET-MAD, which knows no charge, relaxed 120 starts near this site and proposed 32 forms. Rough neutral single points, and then the relaxed states' orbitals, suggested which charges could be stable with the Fermi level between about 0.3 and 4.5 eV on HSE06's scale below. No charge past ±4 was tried, nor past ±2 in a cell that differs from the clean one only by an O atom or an added H. r²SCAN relaxed the likeliest forms, and some that were built by rule, with the charge +3, +2, +1 or 0. In each charge that it held, it also relaxed any new form among the lowest two that another learned potential found from those forms and 32 or more distortions. That search had two rounds, whose starts and forms are counted together, repeats included. The second had more and other distortions, and handed up to twice as many forms to r²SCAN. HSE06 relaxed the lowest of them and further starts, with the charge +3, +2 or +1. Each charge's lowest state was then solved again, in every functional, with a free spin and a search for lower electronic states. A charge counts only if it stays at the defect. Its periodic images are removed by this study's own solution of Komsa and Pasquarello's model, with a Gaussian charge and a fitted dipole between layers of calculated permittivity, lined up at the far atoms. As a check, HSE06 relaxed each state again in a cell of twice the area, without that search. A layer's band edges are calculated apart, in the same functional on a k-mesh, and lined up by the potential at its inner atoms. They are the bulk material's, and lack a thin layer's confinement, though a monolayer's are those of the lone sheet. A crystal's have r²SCAN's shift from spin–orbit coupling, which nothing else has, and a glass's lie in the tails of its bands. No energy has vibrations or temperature.", "known_errors": "Against 10 measured levels of dangling bonds at Si and SiC under SiO₂, HSE06 was 0.58 eV off on average (28% of the gap). That failed our check, as it did no better between like cases than predicting no change. On Si its +1/0 levels were on average 0.31 eV too low (28%), and its 0/−1 levels 0.13 eV too high (12%). On SiC those of a C adatom over a second-layer C, which may not be the measured centre, were 2.01 eV too high (62%). Against 46 measured levels of main-group defects in bulk crystals, placed in the middle of such stacks' channels, HSE06 gave a value for 43, and was 0.13 eV off on average (7% of the gap). That missed our marks, but beat predicting no change between like cases. Against 24 measured levels of transition metals placed likewise, HSE06 was 0.18 eV off on average (13% of the gap). That passed our check. Against 9 measured levels in insulators, which are less surely assigned, HSE06 gave a value for 7, and was 0.54 eV off on average (8% of the insulator's calculated gap), mostly too low. That missed our marks, but beat predicting no change between like cases. Against 36 measured valence offsets at insulators, HSE06 was 0.73 eV off on average (36% of their size), mostly too low. That missed our marks, but beat predicting no change between like cases. HSE06's isotropic hyperfine couplings were a median of 22% from 9 measured ones. That missed our marks, but beat predicting no change between like cases. A 4×4 k-mesh moved r²SCAN's formation energies of seven defects by up to 0.03 eV (about 1%) in a stack on Si that is 12 Å wide, and a Si vacancy's by 0.18 eV (about 5%) in one of 11 Å. The search for forms had one round unless the method says two, and it can miss a lower one, above all in a glass. After one round, a harder search put some charge over 0.1 eV lower in r²SCAN in 18 of 70 random defects, by 0.55 eV on average (19% of those formation energies) and up to 1.3. After two, a third round did so in 8 of 50 others, by 0.47 eV on average (23% of those formation energies) and up to 1.0. A state with fewer than two unpaired electrons had our DFT code's light search for lower electronic states, and its standard one lowered none of 180 such states. In 139 defects, VASP's r²SCAN levels on the same structures differed by 0.02 eV on average (0.8% of the first layer's HSE06 gap).", "notes": ["A cell of twice the area moves HSE06's energy of charge +3 by -0.16 eV, so the values aren't converged to better than that.", "The defect may have further levels in its own layer's wider gap, since a charge whose orbital lies in the bands of amorphous InGa₃Zn₂O₈ can't be kept on it here.", "In HSE06 the valence band of amorphous HfO₂ reaches into the gap of amorphous InGa₃Zn₂O₈, to 0.52 eV, so a level or a Fermi level under that lies in that band.", "At a level outside the gap of amorphous InGa₃Zn₂O₈, one of the two charges would in time give its carrier to those bands. It stays at the defect here, since this thin cell's gap is wider or its own atoms hold it."], "conventions": "Edges, levels and orbitals count from each functional's own valence edge of amorphous InGa₃Zn₂O₈, where that layer comes nearest to the defect. A formation energy has the Fermi level there, and exchanges atoms with tetragonal In. A solid element has its r²SCAN structure, a dense k-mesh, and no spin unless it's Cr, Mn, Fe, Co or Ni. A hybrid's energy for a metal is a doubtful zero, as the program often warned there of an unstable state, and its search lowered Co and Ni by 0.1 to 0.3 eV an atom. Atoms keep their numbers in the clean stack. The near atoms' places count from the defect's centre, with z across the layers. Each is at its periodic image nearest that, so a bond may cross the cell's edge. An IAO charge is an atom's charge in our DFT code's intrinsic atomic orbitals. A distortion includes any shift of whole layers against each other, which so small a cell can exaggerate.", "band_edges_eV": {"HSE06": {"amorphous InGa₃Zn₂O₈": {"valence": 0.0, "conduction": 2.86}, "amorphous HfO₂": {"valence": 0.52, "conduction": 6.07}}, "HISS": {"amorphous InGa₃Zn₂O₈": {"valence": 0.0, "conduction": 3.81}, "amorphous HfO₂": {"valence": 0.57, "conduction": 6.93}}, "TASK": {"amorphous InGa₃Zn₂O₈": {"valence": 0.0, "conduction": 2.71}, "amorphous HfO₂": {"valence": 0.37, "conduction": 5.69}}, "r²SCAN": {"amorphous InGa₃Zn₂O₈": {"valence": 0.0, "conduction": 1.71}, "amorphous HfO₂": {"valence": 0.4, "conduction": 4.84}}}, "lowest held charges as the Fermi level rises through the gap of amorphous InGa₃Zn₂O₈": {"HSE06": ["+3"], "HISS": ["+3"], "TASK": ["+3"], "r²SCAN": ["+3"]}, "charge_transition_levels": [{"charges": "+3/+2", "eV": {"HSE06": 4.09, "HISS": 4.77, "TASK": 3.42, "r²SCAN": 3.15}, "against amorphous InGa₃Zn₂O₈": {"over the conduction edge": ["HSE06", "HISS", "TASK", "r²SCAN"]}, "in_HSE06": {"both_charges_can_be_the_lowest": false, "mass_weighted_distortion_angstrom_root_u": 14.2, "note": "The two charges differ in their bonds, so the distortion and any relaxation energy include that rebonding, which may have a barrier.", "from the edges of amorphous InGa₃Zn₂O₈, eV": {"over_valence": 4.09, "under_conduction": -1.23}, "from the edges of amorphous HfO₂, eV": {"over_valence": 3.57, "under_conduction": 1.99}, "at the fixed atoms of charge +2": {"vertical_level_eV": 2.1, "relaxation_energy_eV": 1.99}, "eV in a cell of twice the area": 4.15}}, {"charges": "+3/+1", "eV": {"HSE06": 3.66, "HISS": 4.31, "TASK": 3.01, "r²SCAN": 2.78}, "against amorphous InGa₃Zn₂O₈": {"over the conduction edge": ["HSE06", "HISS", "TASK", "r²SCAN"]}, "in_HSE06": {"both_charges_can_be_the_lowest": true, "mass_weighted_distortion_angstrom_root_u": 15.0, "note": "The two charges differ in their bonds, so the distortion and any relaxation energy include that rebonding, which may have a barrier.", "from the edges of amorphous InGa₃Zn₂O₈, eV": {"over_valence": 3.66, "under_conduction": -0.8}, "from the edges of amorphous HfO₂, eV": {"over_valence": 3.14, "under_conduction": 2.41}, "eV in a cell of twice the area": 3.74}}, {"charges": "+2/+1", "eV": {"HSE06": 3.24, "HISS": 3.85, "TASK": 2.61, "r²SCAN": 2.41}, "against amorphous InGa₃Zn₂O₈": {"over the conduction edge": ["HSE06", "HISS", "r²SCAN"], "in the gap": ["TASK"]}, "in_HSE06": {"both_charges_can_be_the_lowest": false, "mass_weighted_distortion_angstrom_root_u": 3.1, "from the edges of amorphous InGa₃Zn₂O₈, eV": {"over_valence": 3.24, "under_conduction": -0.38}, "from the edges of amorphous HfO₂, eV": {"over_valence": 2.72, "under_conduction": 2.84}, "at the fixed atoms of charge +1": {"vertical_level_eV": 2.07, "relaxation_energy_eV": 1.17}, "eV in a cell of twice the area": 3.32}}], "U = E(q+1) + E(q−1) − 2E(q), in eV, by q": {"+2": {"HSE06": -0.85, "HISS": -0.91, "TASK": -0.81, "r²SCAN": -0.74}}, "charge_states": [{"charge": "+3", "formation_energy_eV": {"HSE06": -9.3, "HISS": -11.31, "r²SCAN": -6.96}, "in_HSE06": {"net_spin_moment_mu_B": 0, "atoms": [{"atom": "In261", "bonds_angstrom": {"O131": 2.056, "O248": 2.111, "O135": 2.203, "O239": 2.203, "O199": 2.218, "O198": 2.376}, "iao_charge": 1.11}, {"atom": "Zn49", "bonds_angstrom": {"O228": 1.946, "O96": 1.978, "O110": 2.016, "O215": 2.282}, "bond_angles_degrees": [84.9, 89.3, 116.3, 117.6, 118.8, 120.2], "iao_charge": 1.49, "iao_charge_in_the_clean_stack": 1.47}, {"atom": "O98", "bonds_angstrom": {"Hf169": 2.083, "Hf148": 2.147, "In38": 2.186}, "bond_angles_degrees": [91.8, 102.3, 147.7], "iao_charge": -0.86, "iao_charge_in_the_clean_stack": -0.99}, {"atom": "O64", "bonds_angstrom": {"Hf159": 2.077, "Hf146": 2.12, "Hf173": 2.192}, "bond_angles_degrees": [97.2, 109.4, 142.6], "iao_charge": -0.8, "iao_charge_in_the_clean_stack": -0.82}, {"atom": "Hf180", "bonds_angstrom": {"O139": 2.037, "O87": 2.1, "O246": 2.117, "O92": 2.126, "O199": 2.132, "O239": 2.169}, "iao_charge": 1.6, "iao_charge_in_the_clean_stack": 1.6}, {"atom": "O89", "bonds_angstrom": {"Hf147": 2.127, "Hf172": 2.132, "Hf174": 2.339}, "bond_angles_degrees": [96.7, 129.6, 131.7], "iao_charge": -0.83, "iao_charge_in_the_clean_stack": -0.81}, {"atom": "Hf173", "bonds_angstrom": {"O136": 2.03, "O139": 2.03, "O229": 2.065, "O210": 2.093, "O64": 2.192, "O243": 2.409}, "iao_charge": 1.56, "iao_charge_in_the_clean_stack": 1.55}, {"atom": "O109", "bonds_angstrom": {"Hf171": 1.926, "Zn60": 1.953, "Hf170": 2.082}, "bond_angles_degrees": [96.4, 127.0, 135.3], "iao_charge": -0.88, "iao_charge_in_the_clean_stack": -0.94}], "new_bonds_angstrom": {"Zn49–O215": 2.28, "O64–Hf173": 2.19, "O89–Hf174": 2.34, "O131–Hf175": 2.25, "O131–In261": 2.06, "O135–In261": 2.2, "O198–In261": 2.38, "O199–In261": 2.22, "O239–In261": 2.2, "O248–In261": 2.11}, "broken_bonds_angstrom": {"Zn49–O98": 3.0, "O64–Hf180": 2.97, "O89–Hf173": 2.85, "O109–Hf147": 3.2, "O131–Hf165": 3.58, "O131–Hf176": 2.83, "Hf166–O221": 3.2}, "largest_move_of_a_host_atom_angstrom": {"within 5 Å": 1.42, "beyond": 0.75}, "included_correction_for_periodic_images_eV": 0.35, "near_atoms_angstrom": {"In261": [0.13, -0.03, -0.03], "O131": [-1.89, -0.27, 0.29], "O199": [-0.19, 1.74, 1.27], "O248": [1.71, -1.09, -0.94], "O239": [0.85, 1.53, -1.4], "O135": [1.6, -0.29, 1.59], "O198": [-0.8, -0.73, -2.1], "O208": [-0.95, -0.83, 2.51], "O221": [-0.52, -3.0, -0.23], "Hf175": [-2.09, 1.01, 2.13], "Hf164": [0.31, -2.47, -1.98], "Hf180": [0.12, 3.21, -0.25], "Hf159": [-2.91, 0.54, -1.29], "O64": [-1.65, 1.89, -2.24], "Hf142": [1.92, 1.7, 2.27], "Hf168": [2.81, 0.57, -1.89], "Hf146": [-0.22, 0.82, -3.39], "O87": [2.02, 2.95, 0.6], "O246": [-1.74, 4.01, 0.36], "O139": [-0.38, 4.25, -1.93], "O229": [-0.22, 2.6, -4.41], "O92": [0.54, 5.25, 0.16], "Hf173": [-1.64, 3.73, -3.43], "Hf169": [-1.69, -0.5, 5.64], "O243": [-2.91, 4.92, -1.76], "O136": [-3.31, 2.94, -4.27], "Hf171": [-4.81, 1.57, -3.63], "Hf174": [-1.1, -4.11, -4.59], "Hf170": [3.53, 3.97, -3.6], "Hf148": [-2.2, -3.47, 5.22], "O210": [-0.68, 4.95, -4.82], "O109": [4.84, 2.63, -4.51], "Hf172": [-4.53, -4.91, -2.52], "O89": [-3.22, -5.03, -4.2], "O98": [-1.95, -2.14, 6.89], "Zn60": [3.96, 2.6, -6.25], "O110": [0.78, -2.18, 8.13], "Hf147": [-4.65, 5.24, -5.59], "In38": [-2.83, -1.23, 8.67], "Zn49": [-0.38, -3.57, 9.01], "O96": [-0.03, -5.45, 8.51], "O228": [-2.14, -3.04, 9.67], "O215": [0.18, -4.24, 11.12]}}, "change of HSE06's formation energy in a cell of twice the area, eV": -0.16, "higher_forms_without_the_electronic_search": {"r²SCAN": [{"eV_higher": 0.07, "net_spin_moment_mu_B": 0, "new_bonds_angstrom": {"Zn60–O213": 2.27, "O64–Hf173": 2.52, "O73–Hf164": 2.46, "O131–Hf175": 2.25, "O131–In261": 2.11, "O135–In261": 2.23, "Hf178–O242": 2.35, "O198–In261": 2.3, "O199–In261": 2.19, "O208–In261": 2.42, "O221–In261": 2.43, "O248–In261": 2.14}, "broken_bonds_angstrom": {"Zn49–O98": 3.0, "Zn60–O109": 2.43, "O131–Hf165": 3.24}}, {"eV_higher": 0.48, "net_spin_moment_mu_B": 0, "new_bonds_angstrom": {"O64–Hf173": 2.22, "O89–Hf174": 2.34, "O135–In261": 2.18, "O198–In261": 2.2, "O199–In261": 2.16, "O208–In261": 2.3, "O239–In261": 2.3, "O248–In261": 2.13}, "broken_bonds_angstrom": {"O64–Hf180": 2.97, "O109–Hf147": 3.2}}]}}, {"charge": "+2", "formation_energy_eV": {"HSE06": -5.21, "HISS": -6.55, "r²SCAN": -3.81}, "in_HSE06": {"net_spin_moment_mu_B": 1, "atoms": [{"atom": "In261", "bonds_angstrom": {"O248": 2.164, "O135": 2.22, "O239": 2.241, "O199": 2.322, "O198": 2.444}, "iao_charge": 0.76}, {"atom": "O64", "bonds_angstrom": {"Hf146": 2.072, "Hf173": 2.172, "Hf159": 2.188}, "bond_angles_degrees": [97.0, 105.0, 149.5], "iao_charge": -0.8, "iao_charge_in_the_clean_stack": -0.82}, {"atom": "Hf180", "bonds_angstrom": {"O139": 2.034, "O87": 2.087, "O92": 2.097, "O199": 2.114, "O246": 2.147, "O239": 2.158}, "iao_charge": 1.58, "iao_charge_in_the_clean_stack": 1.6}, {"atom": "O89", "bonds_angstrom": {"Hf147": 2.107, "Hf172": 2.122, "Hf174": 2.316}, "bond_angles_degrees": [97.2, 130.4, 131.4], "iao_charge": -0.82, "iao_charge_in_the_clean_stack": -0.81}, {"atom": "Hf173", "bonds_angstrom": {"O136": 2.023, "O139": 2.035, "O229": 2.07, "O210": 2.11, "O64": 2.172, "O243": 2.362}, "iao_charge": 1.56, "iao_charge_in_the_clean_stack": 1.55}, {"atom": "O109", "bonds_angstrom": {"Hf171": 1.941, "Zn60": 1.945, "Hf170": 2.078}, "bond_angles_degrees": [95.9, 126.7, 136.0], "iao_charge": -0.89, "iao_charge_in_the_clean_stack": -0.94}, {"atom": "Hf147", "bonds_angstrom": {"O91": 1.939, "O63": 1.962, "O242": 2.022, "O89": 2.107, "O259": 2.165}, "iao_charge": 1.54, "iao_charge_in_the_clean_stack": 1.51}], "new_bonds_angstrom": {"O64–Hf173": 2.17, "O89–Hf174": 2.32, "O135–In261": 2.22, "O198–In261": 2.44, "O199–In261": 2.32, "O239–In261": 2.24, "O248–In261": 2.16}, "broken_bonds_angstrom": {"O64–Hf180": 3.09, "O89–Hf173": 2.97, "O109–Hf147": 3.23}, "largest_move_of_a_host_atom_angstrom": {"within 5 Å": 0.55, "beyond": 0.52}, "hirshfeld_spins": {"In261": 0.36, "Hf159": 0.12, "O198": 0.09, "O208": 0.08}, "hyperfine_couplings_MHz": [{"atom": "In261", "isotope": "In-115", "isotropic": 7442.5, "principal_values": [7360.7, 7366.9, 7599.7]}, {"atom": "O198", "isotope": "O-17", "isotropic": -49.6, "principal_values": [-79.8, -34.7, -34.3]}, {"atom": "O199", "isotope": "O-17", "isotropic": -48.1, "principal_values": [-70.5, -37.0, -36.9]}, {"atom": "O208", "isotope": "O-17", "isotropic": -39.3, "principal_values": [-65.3, -26.4, -26.2]}], "localised_orbitals": [{"eV": 2.49, "spin": "up", "filling": 1.0, "share_on_the_near_atoms": 0.87, "largest_shares": {"In261": 0.34, "O198": 0.1, "Hf159": 0.09, "O208": 0.08}}, {"eV": 4.13, "spin": "down", "filling": 0.0, "share_on_the_near_atoms": 0.82, "largest_shares": {"In261": 0.33, "O198": 0.08, "Hf159": 0.07, "O208": 0.07}}], "included_correction_for_periodic_images_eV": 0.16, "near_atoms_angstrom": {"In261": [0.09, -0.02, 0.02], "O248": [1.71, -1.12, -0.91], "O239": [0.9, 1.51, -1.41], "O135": [1.64, -0.24, 1.59], "O199": [-0.12, 1.85, 1.37], "O198": [-0.84, -0.82, -2.09], "O208": [-1.03, -0.71, 2.26], "O131": [-2.57, -1.55, -0.04], "Hf159": [-2.77, 0.18, -1.25], "Hf180": [0.2, 3.18, -0.24], "Hf164": [0.37, -2.53, -1.96], "Hf175": [-2.06, 1.13, 2.22], "O221": [-0.3, -3.24, -0.22], "O64": [-1.64, 1.76, -2.26], "Hf168": [2.81, 0.54, -1.89], "Hf142": [1.92, 1.75, 2.26], "Hf146": [-0.21, 0.75, -3.38], "O87": [2.11, 2.94, 0.57], "O246": [-1.7, 3.99, 0.35], "O139": [-0.32, 4.19, -1.92], "O229": [-0.16, 2.52, -4.4], "Hf173": [-1.61, 3.61, -3.39], "O92": [0.59, 5.2, 0.18], "O243": [-2.85, 4.84, -1.81], "O136": [-3.28, 2.89, -4.27], "Hf171": [-4.74, 1.5, -3.57], "Hf174": [-1.08, -4.17, -4.56], "Hf170": [3.59, 3.91, -3.6], "O210": [-0.66, 4.88, -4.79], "O109": [4.91, 2.57, -4.47], "Hf172": [-4.49, -4.96, -2.52], "O89": [-3.21, -5.03, -4.22], "Zn60": [4.04, 2.53, -6.21], "O242": [5.31, 5.01, -3.89], "O63": [-3.45, 4.19, -6.78], "Hf147": [-4.62, 5.22, -5.59], "O91": [-5.16, -4.09, -6.37], "O259": [4.74, 4.41, -6.74]}}, "change of HSE06's formation energy in a cell of twice the area, eV": -0.09}, {"charge": "+1", "formation_energy_eV": {"HSE06": -1.97, "HISS": -2.69, "r²SCAN": -1.4}, "in_HSE06": {"net_spin_moment_mu_B": 0, "atoms": [{"atom": "In261", "bonds_angstrom": {"O248": 2.224, "O135": 2.287, "O239": 2.324, "Hf159": 2.976}, "bond_angles_degrees": [72.6, 76.4, 94.4, 102.8, 123.6, 159.2], "iao_charge": 0.44}, {"atom": "O64", "bonds_angstrom": {"Hf146": 2.071, "Hf173": 2.156, "Hf159": 2.192}, "bond_angles_degrees": [97.4, 104.6, 152.1], "iao_charge": -0.79, "iao_charge_in_the_clean_stack": -0.82}, {"atom": "Hf180", "bonds_angstrom": {"O139": 2.05, "O87": 2.082, "O92": 2.091, "O199": 2.109, "O239": 2.157, "O246": 2.168}, "iao_charge": 1.57, "iao_charge_in_the_clean_stack": 1.6}, {"atom": "O89", "bonds_angstrom": {"Hf147": 2.092, "Hf172": 2.13, "Hf174": 2.314}, "bond_angles_degrees": [97.3, 130.9, 131.1], "iao_charge": -0.82, "iao_charge_in_the_clean_stack": -0.81}, {"atom": "Hf173", "bonds_angstrom": {"O136": 2.027, "O139": 2.028, "O229": 2.066, "O210": 2.121, "O64": 2.156, "O243": 2.392}, "iao_charge": 1.56, "iao_charge_in_the_clean_stack": 1.55}, {"atom": "O109", "bonds_angstrom": {"Zn60": 1.936, "Hf171": 1.949, "Hf170": 2.082}, "bond_angles_degrees": [96.0, 125.0, 137.2], "iao_charge": -0.9, "iao_charge_in_the_clean_stack": -0.94}, {"atom": "Hf147", "bonds_angstrom": {"O91": 1.946, "O63": 1.964, "O242": 2.02, "O89": 2.092, "O259": 2.18}, "iao_charge": 1.54, "iao_charge_in_the_clean_stack": 1.51}], "new_bonds_angstrom": {"O64–Hf173": 2.16, "O89–Hf174": 2.31, "O135–In261": 2.29, "Hf159–In261": 2.98, "O239–In261": 2.32, "O248–In261": 2.22}, "broken_bonds_angstrom": {"O64–Hf180": 3.14, "O89–Hf173": 3.01, "O109–Hf147": 3.21}, "largest_move_of_a_host_atom_angstrom": {"within 5 Å": 0.58, "beyond": 0.53}, "localised_orbitals": [{"eV": 2.44, "spin": "both", "filling": 1.0, "share_on_the_near_atoms": 0.88, "largest_shares": {"In261": 0.35, "Hf159": 0.09, "O208": 0.08, "O198": 0.08}}], "included_correction_for_periodic_images_eV": 0.03, "near_atoms_angstrom": {"In261": [0.0, 0.0, 0.0], "O248": [1.7, -1.1, -0.92], "O135": [1.62, -0.22, 1.6], "O239": [0.93, 1.55, -1.46], "O199": [-0.07, 2.0, 1.53], "O198": [-0.87, -0.89, -2.24], "O208": [-1.08, -0.75, 2.43], "Hf159": [-2.72, 0.15, -1.21], "O131": [-2.59, -1.62, -0.04], "Hf175": [-2.02, 1.13, 2.17], "Hf180": [0.21, 3.16, -0.21], "Hf164": [0.37, -2.53, -1.95], "O221": [-0.28, -3.27, -0.21], "O64": [-1.65, 1.73, -2.29], "Hf168": [2.79, 0.56, -1.88], "Hf142": [1.9, 1.75, 2.28], "Hf146": [-0.21, 0.72, -3.4], "O87": [2.13, 2.92, 0.56], "O246": [-1.71, 3.99, 0.36], "O139": [-0.34, 4.17, -1.91], "O229": [-0.16, 2.52, -4.42], "Hf173": [-1.6, 3.58, -3.39], "O92": [0.6, 5.18, 0.18], "O243": [-2.86, 4.86, -1.81], "Hf171": [-4.75, 1.5, -3.54], "O136": [-3.29, 2.91, -4.28], "Hf174": [-1.08, -4.17, -4.55], "Hf170": [3.6, 3.9, -3.6], "O210": [-0.66, 4.88, -4.77], "O109": [4.92, 2.56, -4.49], "Hf172": [-4.49, -4.95, -2.52], "O89": [-3.21, -5.01, -4.22], "Zn60": [4.04, 2.52, -6.21], "O242": [5.31, 5.01, -3.88], "O63": [-3.44, 4.18, -6.78], "Hf147": [-4.6, 5.2, -5.57], "O91": [-5.16, -4.11, -6.36], "O259": [4.75, 4.39, -6.75]}}, "change of HSE06's formation energy in a cell of twice the area, eV": -0.01}], "charges_tried_and_not_held": {"r²SCAN": {"0": "an electron lay in the stack's own empty states, wholly or in part"}}, "agreement_of_the_functionals": {"formation_energies_of_one_sign": "3 of 3"}, "run_times": ["r²SCAN relaxation in our DFT code (260 atoms): 227 s on 16 vCPUs (AMD EPYC).", "search of the defect's forms with the learned potential PET-MAD, 2 runs (261 atoms): 744 to 971 s each on 16 vCPUs (AMD EPYC).", "r²SCAN single point with a search for lower states in our DFT code (260 atoms): 201 s on 32 vCPUs (AMD EPYC).", "r²SCAN rough single points on the proposed forms in our DFT code, 6 runs (261 atoms): 247 to 319 s each on 16 vCPUs (AMD EPYC 9755, Intel Xeon 6975P-C, Intel Xeon Platinum 8488C).", "r²SCAN relaxation in our DFT code, 12 runs (260 to 261 atoms): 16 to 47 s each on one H100.", "relaxations with a learned potential, and not DFT, 6 runs (261 atoms): 11 to 20 s each on one shared H100.", "r²SCAN single point with a search for lower states in our DFT code, 3 runs (261 atoms): 20 to 30 s each on one H100.", "HSE06 relaxation in our DFT code (260 atoms): 405 s on 32 vCPUs (AMD EPYC).", "HSE06 single point with a search for lower states in our DFT code (260 atoms): 1,134 s on 32 vCPUs (AMD EPYC).", "HSE06 relaxation in our DFT code, 7 runs (261 to 521 atoms): 24 to 141 s each on one H100.", "HSE06 single point with a search for lower states in our DFT code, 5 runs (261 atoms): 66 to 104 s each on one H100.", "HISS single point with a search for lower states in our DFT code, 3 runs (261 atoms): 83 to 126 s each on one H100.", "HISS single point with a search for lower states in our DFT code (260 atoms): 1,857 s on 32 vCPUs (Intel Xeon).", "TASK single point with a search for lower states in our DFT code, 3 runs (261 atoms): 19 to 38 s each on one H100.", "TASK single point with a search for lower states in our DFT code (260 atoms): 219 s on 32 vCPUs (AMD EPYC).", "HSE06 relaxation in our DFT code (520 atoms): 54 s on one H200."]}